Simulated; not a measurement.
{"material": "amorphous Si₈₄B₁₆ oxynitride with 83% N", "family": "silicate glasses and oxynitrides", "design": {"base": "Si", "second": "B", "second_percent": 16, "third": null, "third_percent": 0, "fourth": null, "fourth_percent": 0, "nitrogen": 83}, "nominal_atomic_percent": {"B": 6.79, "N": 47.78, "O": 9.79, "Si": 35.64}, "method": "One cell of this glass, which learned potentials quenched from the melt and DFT then relaxed. One cell's values scatter about the glass's. Springs kept the hot anions from pairing. So fast a quench leaves more disorder than a real glass has, and the composition may really crystallise or unmix. VASP then calculated the cells in r²SCAN+rVV10 at one k-point, without spin. A cell counts as relaxed if no force is over 0.15 eV/Å. A learned potential proposes how the ions follow a strain or a field, and directions in which it slides are pinned. That can leave one cell's modulus a fifth too high. The moduli are Voigt's averages, an upper bound. Neighbours are counted within 1.32 times the cation's usual distance to its three nearest anions, and their means are over the cations. The mean bond length averages each kind of bond's median. The formation energy is from the elements' crystals and molecules, whose runs had their own cutoff and k-meshes, with no correction. The electrons' responses are plain r²SCAN's. The spectrum is of independent electrons on a finer mesh, with the empty bands raised by HSE06's shift. Tauc's line is fitted where α is 30,000 to 200,000 per cm, and no gap is given where it ends well below the cells' lowest transitions. The index is at 633 nm, from ε∞ in a finite field, with that spectrum's dispersion.", "check_against_measurements": {"summary": "Against measurements on dense films and bulk glasses of oxides and oxynitrides, this method's mean error, and its root-mean-square error in a change, were: density 1% low and 5% (45 cases); Young's modulus 18% low and 21% (29 cases); index 1% high and 3% (34 cases); dielectric constant κ 3% low and 37% (76 cases); Tauc gap 13% low and 23% (31 cases, and 1 with no value). Over amorphous materials of all sorts, they were 1% high and 2% for 50 bond lengths, and 1% high and 13% for 53 coordination numbers. No formation energy or thermal conductivity was compared.", "properties": {"density": {"bar": "met", "least_change_taken_as_resolved": "12%"}, "Young's modulus": {"bar": "missed, with an error in a change of 21% (23% among films), against a bar of 11% and 64% for predicting no change", "least_change_taken_as_resolved": "26%"}, "refractive index": {"bar": "missed, with an error in a change of 4.1% among films, against a bar of 3.5% and 19% for predicting no change", "least_change_taken_as_resolved": "7%"}, "dielectric constant κ": {"bar": "missed, with an error in a change of 37% (45% among films), against a bar of 15% and 90% for predicting no change", "least_change_taken_as_resolved": "45%"}, "Tauc gap": {"bar": "missed, with an error in a change of 23%, against a bar of 9% and 39% for predicting no change", "least_change_taken_as_resolved": "26%"}, "mean bond length": {"bar": "missed, with an error in a change of 2.7% among films, against a bar of 2% and 22% for predicting no change", "least_change_taken_as_resolved": "4%"}, "mean coordination number": {"bar": "missed, with an error in a change of 13% (15% among films), against a bar of 10% and 69% for predicting no change", "least_change_taken_as_resolved": "17%"}}}, "caution": "Some of these results are doubtful; see the notes after them.", "atoms_in_the_cell": {"B": 7, "N": 49, "O": 9, "Si": 36}, "density_g_per_cm3": 2.832, "youngs_modulus_gpa": 210.623, "mean_coordination": 3.744, "mean_bond_length_angstrom": 1.692, "formation_energy_ev_per_atom": -1.296, "static_dielectric_constant": 7.263, "refractive_index": 1.943, "tauc_gap_ev": 4.764, "bulk_modulus_gpa": 141.911, "shear_modulus_gpa": 84.072, "electronic_dielectric_constant": 3.676, "hse06_gap_between_levels_at_gamma_ev": 4.236, "failures": [], "structure_from_the_learned_potential": {"cubic_cell_side_angstrom": 10.403, "positions_angstrom": {"B": [[3.153, 1.736, 10.268], [2.192, 2.233, 6.44], [3.352, 3.238, 4.524], [7.143, 1.746, 6.65], [9.521, 5.099, 3.893], [4.783, 1.688, 5.35], [5.495, 0.567, 1.241]], "N": [[2.44, 0.803, 6.442], [3.184, 5.724, 7.775], [7.32, 7.885, 5.509], [7.56, 6.55, 7.95], [7.886, 6.994, 10.295], [4.998, 0.383, 2.388], [4.491, 10.303, 8.312], [5.83, 4.24, 1.335], [6.062, 0.729, 0.003], [2.432, 7.106, 10.048], [9.473, 3.197, 7.418], [4.56, 6.196, 3.102], [4.385, 8.509, 3.708], [5.022, 0.447, 5.113], [8.548, 2.948, 1.538], [3.008, 4.485, 0.571], [2.094, 8.767, 7.825], [0.244, 9.556, 5.747], [2.415, 0.91, 9.359], [0.24, 0.652, 8.053], [2.128, 7.337, 2.409], [2.482, 0.112, 3.662], [8.6, 9.855, 3.786], [4.53, 3.039, 5.452], [0.134, 1.271, 4.599], [2.116, 2.845, 5.058], [8.276, 0.802, 6.488], [0.846, 5.198, 8.838], [0.877, 3.365, 2.56], [7.008, 7.817, 2.588], [9.685, 3.797, 4.596], [8.728, 5.101, 2.665], [6.343, 4.172, 3.736], [5.588, 5.087, 9.201], [5.75, 5.47, 6.295], [9.739, 8.007, 2.024], [7.219, 2.985, 5.945], [0.073, 2.862, 9.901], [8.317, 1.366, 9.33], [8.294, 9.623, 0.913], [4.3, 2.527, 9.718], [4.709, 7.564, 8.122], [2.641, 1.79, 1.228], [0.433, 5.55, 1.12], [7.08, 9.215, 8.817], [1.943, 2.956, 7.658], [0.132, 6.147, 3.969], [8.39, 4.308, 9.605], [3.565, 3.671, 3.174]], "O": [[1.203, 4.955, 6.126], [4.599, 7.92, 1.072], [8.372, 5.364, 5.782], [0.337, 0.275, 1.959], [9.617, 8.524, 8.388], [2.481, 6.961, 5.076], [6.226, 1.709, 7.702], [0.322, 7.192, 6.63], [2.536, 9.555, 1.024]], "Si": [[8.194, 7.877, 8.785], [9.344, 0.2, 5.206], [7.37, 4.033, 2.332], [4.898, 5.827, 7.762], [2.764, 10.366, 7.951], [2.956, 7.373, 8.413], [1.705, 5.545, 10.35], [0.485, 6.793, 2.384], [7.626, 8.479, 4.057], [4.716, 4.111, 10.372], [7.24, 6.424, 6.283], [1.094, 1.853, 8.839], [2.47, 3.379, 1.87], [1.869, 4.659, 7.562], [1.991, 0.345, 1.985], [8.177, 7.879, 1.279], [8.749, 3.771, 5.987], [2.933, 7.995, 1.013], [7.566, 0.013, 10.02], [4.964, 4.599, 2.804], [4.237, 10.201, 3.765], [1.46, 0.253, 5.09], [0.416, 8.719, 7.245], [0.991, 6.381, 5.425], [5.277, 1.335, 8.962], [9.471, 9.723, 2.201], [5.31, 7.645, 2.544], [0.6, 2.837, 4.19], [9.948, 4.153, 1.752], [7.283, 5.586, 9.386], [8.753, 2.694, 10.285], [9.223, 1.42, 7.813], [5.498, 8.99, 8.333], [9.919, 4.136, 8.813], [3.269, 7.195, 3.704], [5.975, 3.996, 5.394]]}}, "structure_relaxed_by_dft": {"cubic_cell_side_angstrom": 10.398, "positions_angstrom": {"B": [[3.154, 1.728, 10.27], [2.195, 2.232, 6.432], [3.347, 3.234, 4.522], [7.127, 1.733, 6.628], [9.491, 5.123, 3.923], [4.777, 1.686, 5.376], [5.512, 0.585, 1.25]], "N": [[2.434, 0.803, 6.439], [3.18, 5.717, 7.778], [7.332, 7.89, 5.51], [7.563, 6.538, 7.94], [7.88, 6.981, 10.287], [5.047, 0.433, 2.418], [4.487, 10.294, 8.302], [5.817, 4.248, 1.336], [6.055, 0.715, 10.393], [2.425, 7.1, 10.045], [9.455, 3.191, 7.403], [4.553, 6.199, 3.118], [4.397, 8.522, 3.7], [5.01, 0.436, 5.156], [8.54, 2.961, 1.542], [3.002, 4.482, 0.568], [2.095, 8.761, 7.817], [0.248, 9.555, 5.746], [2.411, 0.908, 9.36], [0.235, 0.65, 8.039], [2.132, 7.34, 2.414], [2.502, 0.12, 3.65], [8.6, 9.851, 3.774], [4.517, 3.039, 5.466], [0.14, 1.272, 4.596], [2.113, 2.84, 5.049], [8.262, 0.786, 6.478], [0.839, 5.193, 8.836], [0.879, 3.372, 2.554], [7.004, 7.805, 2.585], [9.684, 3.802, 4.585], [8.706, 5.11, 2.682], [6.336, 4.167, 3.73], [5.579, 5.081, 9.189], [5.747, 5.471, 6.286], [9.736, 8.004, 2.022], [7.213, 2.972, 5.927], [0.069, 2.854, 9.884], [8.314, 1.357, 9.328], [8.293, 9.609, 0.904], [4.299, 2.522, 9.72], [4.697, 7.558, 8.109], [2.638, 1.789, 1.227], [0.431, 5.556, 1.133], [7.08, 9.2, 8.807], [1.942, 2.953, 7.653], [0.126, 6.162, 3.98], [8.38, 4.296, 9.595], [3.565, 3.672, 3.174]], "O": [[1.215, 4.958, 6.122], [4.608, 7.901, 1.06], [8.356, 5.359, 5.744], [0.349, 0.259, 1.956], [9.623, 8.512, 8.401], [2.474, 6.998, 5.084], [6.216, 1.705, 7.691], [0.319, 7.185, 6.643], [2.57, 9.554, 1.016]], "Si": [[8.196, 7.864, 8.781], [9.344, 0.2, 5.195], [7.359, 4.042, 2.33], [4.893, 5.828, 7.752], [2.76, 10.362, 7.947], [2.948, 7.367, 8.41], [1.694, 5.541, 10.35], [0.488, 6.798, 2.394], [7.622, 8.476, 4.05], [4.706, 4.112, 10.365], [7.233, 6.424, 6.272], [1.096, 1.845, 8.832], [2.471, 3.376, 1.871], [1.867, 4.655, 7.562], [2.002, 0.342, 1.978], [8.176, 7.863, 1.278], [8.741, 3.757, 5.967], [2.936, 7.986, 1.012], [7.563, 0.003, 10.008], [4.952, 4.603, 2.807], [4.26, 10.219, 3.77], [1.47, 0.253, 5.078], [0.417, 8.72, 7.248], [0.991, 6.387, 5.428], [5.27, 1.334, 8.952], [9.467, 9.716, 2.193], [5.31, 7.638, 2.538], [0.598, 2.839, 4.182], [9.941, 4.169, 1.774], [7.275, 5.573, 9.378], [8.751, 2.684, 10.289], [9.205, 1.409, 7.804], [5.495, 8.981, 8.319], [9.908, 4.128, 8.798], [3.274, 7.215, 3.712], [5.969, 3.99, 5.389]]}}, "notes_on_the_results": {"known_limit": "Over the 6 cells of amorphous Si₈₄B₁₆ oxynitride with 83% N, 3 of the 40 B atoms have only two neighbours. The learned potential's fast quench often leaves such atoms, so boron's coordination here, and the properties that depend on it, needn't be a real glass's."}, "run_times": ["melt and quench on the learned potential PET-MAD-S 1.6 (with VASP's single points, to correct its pressure), 6 runs (97 to 101 atoms): 5,045 to 7,434 s each on 4 vCPUs (AMD EPYC, Intel Xeon).", "r²SCAN+rVV10 relaxation in VASP, 6 runs (97 to 101 atoms): 159 to 743 s each on 16 vCPUs (AMD EPYC, Intel Xeon).", "r²SCAN response to a field in VASP, 4 runs (97 to 101 atoms): 464 to 848 s each on 16 vCPUs (AMD EPYC, Intel Xeon).", "r²SCAN+rVV10 force constants in VASP, 4 runs (97 to 101 atoms): 328 to 3,524 s each on 16 vCPUs (AMD EPYC, Intel Xeon).", "r²SCAN+rVV10 elastic constants in VASP, 6 runs (97 to 101 atoms): 611 to 1,071 s each on 16 vCPUs (AMD EPYC).", "HSE06 levels in VASP, 4 runs (97 to 101 atoms): 94 to 154 s each on 16 vCPUs (AMD EPYC).", "r²SCAN optical spectrum in VASP, 4 runs (97 to 101 atoms): 221 to 496 s each on 16 vCPUs (AMD EPYC, Intel Xeon)."]}